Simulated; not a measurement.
{"formula": "LaBiO4", "space_group": "P2_1/c", "property": "Seebeck coefficient against doping and temperature", "of": {"carriers": "electrons"}, "method": {"name": "Boltzmann equation at a constant relaxation time, on r²SCAN's bands with spin–orbit coupling", "program": "The DFT code and BoltzTraP2 26.3.1", "known_error": "In our only tests with gaps over 1 eV in r²SCAN, on three oxides and TiCoSb, whose gaps reach 2.2 eV, it fell short of all 14 measured coefficients, typically by a third."}, "notes": ["BoltzTraP2 interpolated the bands from 97 k-points that symmetry leaves distinct, and misses further points near the edges by about 1 meV.", "Each mass is that of one parabolic band with as many electrons and the same conductivity or Seebeck coefficient.", "The values without an axis are for grains of all orientations side by side. In so low a symmetry the axes are the conductivity's principal ones, which are found anew at each doping and temperature.", "While one sign of carrier conducts, the coefficient depends on how the relaxation time changes with energy, and not on its length. The second set of values has scattering in proportion to the density of states, which in doped crystals missed measurements by more, nearly always falling short, and sometimes had the wrong sign.", "The highest power factor is sought among the dopings of 10¹⁷ to 10²¹ per cm³ that give the coefficient the carriers' own sign, and leave the Fermi level within 0.5 eV of the gap.", "Doping only moves the Fermi level in the static crystal's bands, which is crude at 10²¹ per cm³. Phonon drag and polarons are left out, and whether the crystal can be so doped or so heated isn't calculated.", "The remaining notes are on the crystal's structure and ground state.", "The gap in r²SCAN is typically 20 to 30% too narrow, by our tests."], "values": {"net_doping_per_cm3": [1e+18, 1e+19, 1e+20, 1e+21], "seebeck_coefficient_microvolt_per_K": {"300 K": [-427, -236, -85, -33], "600 K": [-526, -331, -155, -56], "900 K": [-590, -394, -210, -77]}, "seebeck_coefficient_with_scattering_by_density_of_states_microvolt_per_K": {"300 K": [-369, -181, -42, -25], "600 K": [-459, -264, -89, -25], "900 K": [-515, -318, -133, -34]}, "seebeck_coefficient_by_axis_microvolt_per_K": {"best conducting": {"300 K": [-431, -240, -90, -38], "600 K": [-538, -342, -169, -65], "900 K": [-608, -412, -228, -89]}, "second": {"300 K": [-426, -235, -85, -40], "600 K": [-526, -331, -157, -62], "900 K": [-594, -398, -215, -80]}, "third": {"300 K": [-422, -230, -76, 36], "600 K": [-509, -313, -128, 33], "900 K": [-553, -356, -162, 18]}}, "conductivity_over_relaxation_time_1e18_per_ohm_m_s": {"300 K": [0.044, 0.43, 3.7, 20], "600 K": [0.037, 0.37, 3.3, 20], "900 K": [0.032, 0.31, 2.9, 19]}, "conductivity_over_relaxation_time_by_axis_1e18_per_ohm_m_s": {"best conducting": {"300 K": [0.049, 0.48, 4.4, 32], "600 K": [0.044, 0.44, 4.1, 31], "900 K": [0.04, 0.4, 3.8, 30]}, "second": {"300 K": [0.047, 0.46, 4.0, 24], "600 K": [0.04, 0.39, 3.5, 23], "900 K": [0.034, 0.33, 3.1, 22]}, "third": {"300 K": [0.036, 0.35, 2.8, 4.7], "600 K": [0.028, 0.28, 2.3, 4.8], "900 K": [0.021, 0.21, 1.8, 4.6]}}, "undoped_seebeck_coefficient_microvolt_per_K": {"900 K": -682}, "undoped_seebeck_coefficient_with_scattering_by_density_of_states_microvolt_per_K": {"900 K": -743}, "undoped_seebeck_coefficient_by_axis_microvolt_per_K": {"best conducting": {"900 K": -705}, "second": {"900 K": -659}, "third": {"900 K": -679}}, "undoped_conductivity_over_relaxation_time_1e18_per_ohm_m_s": {"900 K": 0.0022}, "undoped_conductivity_over_relaxation_time_by_axis_1e18_per_ohm_m_s": {"best conducting": {"900 K": 0.0028}, "second": {"900 K": 0.0024}, "third": {"900 K": 0.0015}}, "undoped_carriers_of_each_sign_per_cm3": {"900 K": 6.5e+16}, "fermi_level_above_the_conduction_band_bottom_eV": {"300 K": [-0.06, 0.0, 0.11, 0.37], "600 K": [-0.19, -0.07, 0.09, 0.36], "900 K": [-0.34, -0.16, 0.04, 0.35]}, "conductivity_mass_in_electron_masses": {"300 K": [0.65, 0.66, 0.76, 1.4], "600 K": [0.75, 0.76, 0.85, 1.4], "900 K": [0.89, 0.9, 0.98, 1.5]}, "seebeck_mass_in_electron_masses": {"300 K": [0.6, 0.6, 0.64, 1.1], "600 K": [0.65, 0.65, 0.69, 0.95], "900 K": [0.71, 0.72, 0.75, 0.89]}, "highest_power_factor_over_relaxation_time_1e10_W_per_m_K2_s": {"300 K": 3.0, "600 K": 8.1, "900 K": 14}, "doping_at_that_power_factor_per_cm3": {"300 K": 4e+19, "600 K": 1e+20, "900 K": 3e+20}, "seebeck_coefficient_at_that_power_factor_microvolt_per_K": {"300 K": -133, "600 K": -132, "900 K": -140}, "gap_of_these_bands_eV": 1.36}, "structure": {"cell": {"a": 7.945, "b": 5.706, "c": 8.001, "beta": 99.07}, "sites": [["La", "4e", 0.1429, 0.2323, 0.3959], ["Bi", "4e", 0.3375, 0.7304, 0.191], ["O", "4e", 0.1169, 0.5146, 0.1681], ["O", "4e", 0.1631, 0.5036, 0.626], ["O", "4e", 0.3283, 0.6259, 0.9365], ["O", "4e", 0.4305, 0.0958, 0.8063]], "relaxed_in": "r²SCAN", "starting_structure": "a calculated one from the Alexandria database"}, "ground_state": {"method": "r²SCAN", "program": "dft", "energy_above_hull_meV_per_atom": 0, "magnetic_order": "none"}, "notes_on_the_results": {"notes": ["The bands have a gap of 1.36 eV, against a gap of 1.34 eV without spin–orbit coupling. r²SCAN puts empty f bands too low and filled ones too high, so these results would be unreliable if the narrow f bands of La lay near a band edge, which this calculation doesn't tell.", "Within 0.3 eV of their bottom, the conduction bands have minima at Γ (one valley).", "The undoped values hang on the gap, and the coefficient above all on the assumption that electrons and holes have the same relaxation time. At 900 K they hold only for a perfect crystal, since a real one's defects can outnumber so few carriers. At 300 and 600 K the gap is too wide for the sums to give them."]}, "run_times": {"this_property": ["r²SCAN+SOC single point with band energies, 3 runs (24 atoms, 24 k-points): from 25 s (bands at 5 k-points) to 70 s (bands at 81 k-points) on 16 vCPUs (Intel Xeon), summing to 2.5 min.", "BoltzTraP2, band interpolation and Boltzmann transport (24 atoms, 23 bands, 97 irreducible k-points): 5 s on 4 vCPUs (AMD EPYC).", "BoltzTraP2, band interpolation and search for valleys (24 atoms, 23 bands, 97 irreducible k-points): 2 s on 4 vCPUs (AMD EPYC).", "Together these used 40 vCPU-minutes."]}}